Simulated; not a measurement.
{"formula": "TiSb(PO4)3", "space_group": "R3c", "property": "piezoelectric response", "method": {"name": "r²SCAN, from the Berry phases and stresses of strained cells, the Born charges and the vibrations at Γ, at 0 K", "program": "dft", "known_error": "In our tests of r²SCAN on three crystals like wurtzite, d₃₃ was 2 to 20% from the measured one, and a soft crystal's coefficients, or those whose electrons' and atoms' parts largely cancel, can be much further off."}, "notes": ["The values leave out spin–orbit coupling.", "The remaining notes are on the crystal's structure and ground state.", "In a wide-gap oxide of Ti, V, Nb, Ta, Mo or W, the gap in r²SCAN is typically 0 to 15% below the measured edge of absorption, by our tests."], "values": {"largest_longitudinal_e_C_per_m2": null, "largest_longitudinal_d_pC_per_N": null, "largest_shear_d_pC_per_N": null, "size_of_hydrostatic_d_pC_per_N": null, "largest_longitudinal_g_mV_m_per_N": null, "largest_thickness_coupling_k2_percent": null, "largest_shear_thickness_coupling_k2_percent": null, "largest_clamped_film_e31f_C_per_m2": null, "largest_harvesting_figure_GPa": null, "e_C_per_m2": null, "d_pC_per_N": null}, "structure": {"cell": {"a": 8.542, "c": 21.921}, "sites": [["Ti", "6a", 0, 0, 0.0019], ["Sb", "6a", 0, 0, 0.2169], ["P", "18b", 0.0498, 0.3804, 0.277], ["O", "18b", 0.0246, 0.1951, 0.555], ["O", "18b", 0.0323, 0.1926, 0.2715], ["O", "18b", 0.1679, 0.4568, 0.3351], ["O", "18b", 0.1623, 0.4682, 0.6204]], "relaxed_in": "r²SCAN", "starting_structure": "a calculated one from the Materials Project"}, "ground_state": {"method": "r²SCAN", "program": "dft", "energy_above_hull_meV_per_atom": 0, "magnetic_order": "none"}, "notes_on_the_results": {"notes": ["No reliable coefficients were found. A vibration at Γ is imaginary, at 76i cm⁻¹, so in r²SCAN the crystal would distort, unless zero-point motion or heat holds it. The response to a strain is given only at a minimum. That vibration's kinetic energy is 98% O. Moving the atoms along the vibration at 76i cm⁻¹ would lower the space group to R3."]}, "run_times": {"this_property": ["r²SCAN DFPT Γ-point phonons, permittivity and Born charges with their ground state (34 atoms, 3×3×3 k-mesh, further k-points of its own for the field's response): 1.8 min on 16 vCPUs (AMD EPYC)."]}}